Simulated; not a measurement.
{"formula": "Pd2Si", "space_group": "P-62m", "property": "sound speeds, the Debye temperature, and rough estimates of the thermal conductivity", "method": {"name": "Christoffel's equation for sound, starting from the crystal as relaxed in PBE+D3", "program": "dft", "run_in": "PBE+D3", "by_quantity": ["Debye temperature, longitudinal speed of sound, transverse speed of sound: PBE+D3, from the elastic constants"], "in_general": "The elastic constants, from strained cells in the ground state's own method, give the speeds and the Debye temperature. Cahill's model gives the conductivity of a glass, and Slack's formula a rough one for the crystal, with no scattering calculated and the anharmonicity guessed from Poisson's ratio. In our test on 51 measured crystals, with r²SCAN's elastic constants, Slack's was typically off by a factor of 2.6, either way. The ground state's own program gives the stresses. Our own scripts fit the elastic constants to them, and apply the published formulas."}, "structure": {"cell": {"a": 6.473, "c": 3.444}, "sites": [["Pd", "3f", 0.3941, 0, 0], ["Pd", "3g", 0.7348, 0, 0.5], ["Si", "1a", 0, 0, 0], ["Si", "2d", "1/3", "2/3", 0.5]], "relaxed_in": "PBE+D3", "starting_structure": "a measured one from the Crystallography Open Database"}, "values": {"longitudinal_sound_speed_of_a_polycrystal_in_km/s": 5.38, "shear_sound_speed_of_a_polycrystal_in_km/s": 2.47, "Debye_mean_of_the_sound_speeds_in_km/s": 2.7, "highest_sound_speed_in_any_direction_in_km/s": 5.81, "lowest_sound_speed_in_any_direction_in_km/s": 1.73, "acoustic_impedance_of_a_polycrystal_in_MRayl": 51.6, "Debye_temperature_from_the_elastic_constants_in_K": 335, "least_lattice_thermal_conductivity_at_300_K_by_Cahill's_model_in_W/(m_K)": 0.88, "lattice_thermal_conductivity_at_300_K_by_Slack's_formula_in_W/(m_K)": null}, "notes_on_the_results": {"notes": ["Sound, from the elastic constants by the DFT code's PBE+D3: in a polycrystal 5.38 km/s lengthwise and 2.47 in shear, from a bulk modulus of 200 GPa, a shear modulus of 58.5 GPa and a density of 9.60 g/cm³. Its acoustic impedance is 51.6 MRayl.", "The three waves' speeds in km/s are 5.29, 3.42 and 2.19 along a; 4.67, 3.42 and 3.42 along c. Over all directions they range from 1.73 to 5.81.", "Debye temperature: 335 K, from a mean speed of 2.70 km/s, which is over the single crystal's directions and weights the slowest waves most.", "Cahill's model gives 0.88 W/(m K) at 300 K for the conductivity that its lattice would have as a glass, which is roughly the least that it could have.", "In PBE+D3 it is a metal, whose electrons carry and scatter heat, so Slack's estimate is left out."]}, "run_times": {"this_calculation": ["PBE+D3 relaxation in a fixed cell for the elastic constants, 4 runs (9 atoms, 2,420 k-points): from 13 s (3 steps) to 2.8 min (5 steps) on 16 vCPUs (AMD EPYC), summing to 5.2 min."]}}